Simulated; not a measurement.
{"formula": "Ag3ReI2Br6", "space_group": "C2/m", "property": "magnetic ordering temperature, exchange couplings and magnons", "method": {"name": "r²SCAN linear response, with a classical Monte Carlo", "program": "The DFT code and UppASD 6.0.2"}, "notes": ["These values belong to the calculated collinear order, which may well not be the real one, and another order would have others.", "The spins are turned slightly, with all the electrons free to relax, and the energy is mapped on E = −Σ J e·e over pairs of unit vectors, so a positive J favours parallel spins.", "The Curie–Weiss temperature is much rougher than an ordering temperature, and can have the wrong sign where couplings compete.", "A coupling's neighbours are the number of such pairs that an atom of its first site has, on average.", "The values leave out spin–orbit coupling.", "The remaining notes are on the crystal's structure and ground state.", "Without a U, r²SCAN+rVV10 can turn an insulating oxide or halide with moments into a metal.", "The magnetic orders were compared without spin–orbit coupling, which is strong on Re, and can change which is lowest.", "r²SCAN+rVV10 can give a metal moments that are too large, or that the real one lacks, and can choose the wrong order."], "caution": "Some of these results are doubtful; see the notes after them.", "values": {"curie_temperature_K": 168, "mean_field_temperature_K": 226, "curie_weiss_temperature_K": 226, "model_keeps_the_order": true, "magnon_bandwidth_meV": 88, "mean_spins_with_what_they_induce_μB": {"Re": 2.01}, "chief_couplings": [{"pair": "Re–Re", "distance_Å": 6.1, "neighbours": 2, "J_meV": 1.2}, {"pair": "Re–Re", "distance_Å": 7.72, "neighbours": 2, "J_meV": 4.5}, {"pair": "Re–Re", "distance_Å": 8.23, "neighbours": 4, "J_meV": 9.6}, {"pair": "Re–Re", "distance_Å": 9.84, "neighbours": 4, "J_meV": 0.48}, {"pair": "Re–Re", "distance_Å": 10.04, "neighbours": 4, "J_meV": 1.0}]}, "structure": {"cell": {"a": 14.545, "b": 7.723, "c": 6.096, "beta": 92.69}, "sites": [["Ag", "2a", 0, 0, 0], ["Ag", "4f", 0.25, 0.25, 0.5], ["Re", "2d", 0, 0.5, 0.5], ["I", "4i", 0.1803, 0, 0.2079], ["Br", "4i", 0.3667, 0, 0.742], ["Br", "8j", 0.0775, 0.2691, 0.7312]], "relaxed_in": "r²SCAN+rVV10", "starting_structure": "a calculated one from the Alexandria database"}, "ground_state": {"method": "r²SCAN+rVV10", "program": "dft", "energy_above_hull_meV_per_atom": 18, "magnetic_order": "ferromagnetic"}, "notes_on_the_results": {"notes": ["An oxide or a halide without a gap is often a false metal, whose couplings can be far from the real crystal's.", "In this calculation it is a metal.", "All of one atom's couplings add up to: Re +58.4 meV. The model fades them out between 12 and 24 Å, and each sum is of the faded ones, though the chief couplings are given whole.", "In the model this order is stable against every small turn, so no spiral, canting or other order lies lower.", "The magnons are from linear spin-wave theory without anisotropy, and the stiffness D of ħω = Dq² is 537 meV Å², the geometric mean of three principal values that run from 160 to 1300. That is an exchange stiffness A of 1.3 pJ/m. But the long waves depend too much on distant couplings for that to be given as a value. The higher magnons would be broadened by the electrons' spin flips.", "The response is on a k-mesh of 256 points, with a smearing of 0.1 eV.", "A metal's distant couplings converge slowly. In our test on 142 metals of up to 16 atoms, by the force theorem, a k-mesh 1.5 times as fine, with the couplings faded out by 36 Å, changed the mean-field temperature by a median 1%. It changed those stiffnesses and magnon speeds that we would give as values by a median 3%, and one in ten by over 14%, and it reversed the order's stability against small turns in 9 of the metals.", "The remaining notes are on the crystal's structure and ground state.", "The ground state's Fermi level lies about 0.5 eV below a gap of about 0.4 eV, with 1 hole between them for every 12 atoms."]}, "run_times": {"this_property": ["r²SCAN single point (12 atoms, 48 k-points, spin-polarised, light settings): 16 s on 4 vCPUs (Intel Xeon).", "r²SCAN single point with exchange couplings (12 atoms, 256 k-points, spin-polarised): 7.2 min on 8 vCPUs (Intel Xeon).", "UppASD, classical Heisenberg Monte Carlo temperature scan with the model's ground state and spin waves (1 spin and 85 couplings per cell, supercells of some thousands of spins): 2.6 min on 2 vCPUs (AMD EPYC).", "Together these used 64 vCPU-minutes."]}}